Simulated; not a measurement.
{"molecule": "WO2", "what": "The cross section and rate for the ionisation of tungsten dioxide by electrons, with its polarisability, in the gas", "formula": "O2W", "about": "Each species is calculated as one molecule in vacuum, in its lowest form found. Molecules are chosen to fill series, and some have never been made.", "series": ["The ions of MO2, in the gas", "The ions of WX2 (X doubly bound), in the gas", "The ions of WOₙ, in the gas", "The ions of WO₂₋ₙSₙ, in the gas", "The ions of WO2Hₙ, in the gas", "The ions of WO2Meₙ, in the gas", "The ions of WO2Fₙ, in the gas", "The ions of WO2Clₙ, in the gas", "The ions of WO2Brₙ, in the gas", "The ions of WO2Iₙ, in the gas", "The ions of WO2(NH2)ₙ, in the gas", "The ions of WO2(NMe2)ₙ, in the gas", "The ions of WO2(OH)ₙ, in the gas", "The ions of WO2(OMe)ₙ, in the gas"], "method": {"structure": "The lowest form found of the neutral, a singlet, from starts that the learned potential OrbMol-v2 proposed. It was relaxed in ωB97X-D3(BJ), in PySCF.", "cross_section": "The binary-encounter-Bethe (BEB) model of Kim and Rudd (Phys. Rev. A 50, 3954), a formula with no fitted constant, on the binding and kinetic energies of Hartree–Fock orbitals from PySCF 2.15.1. Those are in def2-TZVP. The level with the largest share (91%) of the orbital that ωB97X-D3(BJ)'s ion lacks is moved to ωB97M-V's vertical ionisation energy, as is any that lies above that, and the others keep Hartree–Fock's energies, which are often too deep. The rates depend strongly on those levels, so they're rougher than the peak. It's the total over all the ions that a collision gives, but leaves out excitation followed by autoionisation. Orbitals of like energies are listed together. Atoms beyond Ne have that basis uncontracted, and SBKJC core potentials, after Huo and Kim (Chem. Phys. Lett. 319, 576). Ionisation from those cores is left out.", "on_G₀W₀'s_levels": "The same sum, on ωB97X-D3(BJ)'s orbitals in that basis, with their binding energies from PySCF's G₀W₀ (density-fitted, by analytic continuation), and with no level moved. Each estimates a band of the photoelectron spectrum, without spin–orbit coupling, though beyond about 20 eV a real band often breaks up into satellites. Levels that DFT puts deeper than 40 eV only keep DFT's energies, and are marked so. A level's make-up is Löwdin's, in the free atoms' orbitals. Each spin has levels of its own, which only roughly stand for the ion's multiplets.", "dipole_and_polarisability": "ωB97M-V without its VV10 term, in PySCF, with all electrons in x2c-TZVPPall and diffuse functions. The polarisability is the electronic part alone, from the dipole in small static fields."}, "checks_against_measurements": ["On 1 measured peak cross section of a transition metal's compound, BEB on Hartree–Fock's levels is off by 0.30 Å² (2.0%), but that is too few to judge. BEB on G₀W₀'s levels is off by 9.7%.", "The rates, and the cross sections away from the peak, aren't checked.", "On 23 measured first photoelectron bands of transition metals' compounds (mostly closed shells), G₀W₀ is off by a mean of 0.25 eV (2.6%) and at most 0.7 eV, which passes the limit of 5% that was set beforehand. Their deeper levels aren't checked.", "On 16 measured polarisabilities (of hydrides, halides, three metallocenes and OsO4), ωB97M-V is off by a mean of 0.31 Å³ (3.6%), which passes the limit of 6% that was set beforehand, as do its trends. It had no case like this one, so this counts as unchecked."], "doubts": ["Some of these results are doubtful; see the notes after them."], "vertical_ionisation_energy_eV": {"ωB97M-V": 8.89, "PBE0-D3(BJ)": 8.78, "r²SCAN-D4": 8.73, "B2GP-PLYP-D3(BJ)": 8.66, "CCSD(T)": 8.68}, "Hartree–Fock_orbitals_[binding_eV,kinetic_eV,electrons]": [[10.2, 31.8, 2, "moved to the ionisation energy"], [13.0, 62.0, 2], [14.2, 54.8, 2], [14.6, 58.5, 2], [14.7, 51.8, 2], [16.0, 63.3, 2], [16.5, 54.7, 2], [33.9, 82.1, 4], [55.9, 50.9, 2], [57.3, 49.2, 4], [96.9, 36.7, 2], [560.2, 794.6, 4]], "BEB_cross_section_Å²": {"10 eV": 0.196, "12 eV": 0.554, "15 eV": 1.16, "20 eV": 2.71, "30 eV": 4.86, "50 eV": 6.66, "70 eV": 7.18, "100 eV": 7.19, "200 eV": 6.02, "500 eV": 3.71, "1000 eV": 2.3}, "its_peak": {"eV": 84, "Å²": 7.25}, "BEB_rate_coefficient_for_Maxwellian_electrons_m³_per_s": {"kT = 2 eV": {"value": 2.7e-16, "with_the_methods'_highest_and_lowest_ionisation_energies": [2.7e-16, 3.1e-16]}, "kT = 3 eV": {"value": 1.8e-15, "with_the_methods'_highest_and_lowest_ionisation_energies": [1.8e-15, 2e-15]}, "kT = 5 eV": {"value": 1e-14, "with_the_methods'_highest_and_lowest_ionisation_energies": [1e-14, 1.1e-14]}, "kT = 10 eV": {"value": 5e-14, "with_the_methods'_highest_and_lowest_ionisation_energies": [5e-14, 5.2e-14]}}, "on_G₀W₀'s_levels": {"G₀W₀_levels_[binding_eV,kinetic_eV,electrons,make-up]": [[8.9, 28.5, 2, "46% W 6s, 39% W 5d"], [11.8, 65.3, 2, "98% O 2p"], [13.2, 59.6, 4, "76% O 2p"], [13.7, 53.8, 2, "67% O 2p, 32% W 5d"], [14.4, 63.6, 2, "66% O 2p, 23% W 5d"], [14.8, 53.7, 2, "65% O 2p, 31% W 5d"], [28.7, 83.7, 4, "81% O 2s"], [50.9, 50.1, 4, "98% W 5p", "DFT's"], [51.5, 49.1, 2, "93% W 5p", "DFT's"], [86.7, 37.2, 2, "97% W 5s", "DFT's"], [523.9, 793.9, 4, "100% O 1s", "DFT's"]], "BEB_cross_section_Å²": {"10 eV": 0.217, "12 eV": 0.61, "15 eV": 1.52, "20 eV": 3.38, "30 eV": 5.7, "50 eV": 7.63, "70 eV": 8.17, "100 eV": 8.12, "200 eV": 6.73, "500 eV": 4.12, "1000 eV": 2.54}, "its_peak": {"eV": 80, "Å²": 8.22}, "BEB_rate_coefficient_for_Maxwellian_electrons_m³_per_s": {"kT = 2 eV": 3.2e-16, "kT = 3 eV": 2.2e-15, "kT = 5 eV": 1.3e-14, "kT = 10 eV": 6e-14}, "agreement": "Its first level, at 8.86 eV, is within 1% of ωB97M-V's vertical ionisation energy without its spin–orbit shift. Its peak is 13% above that on Hartree–Fock's levels, and its rate at kT = 3 eV is 22% above theirs."}, "in_ωB97M-V": {"dipole_moment_D": 3.7, "mean_polarisability_Å³": 8.46}, "atoms_in_ωB97X-D3(BJ)_Å": "W 0.000 0.000 0.000; O 1.505 0.749 0.060; O -1.004 1.001 -0.904", "notes_on_the_results": {"doubts": ["In ωB97M-V, WO2 is a mixture of spins (⟨S²⟩ is 0.44, against 0.00 for a pure singlet), and no energy is corrected for that."]}, "run_times": ["ωB97X-D3(BJ) relaxations of a neutral species, with its vibrations, and its single points in four functionals and with spin–orbit coupling, and its ions at that structure, its Hartree–Fock orbitals and its dipole in small fields, in PySCF (3 atoms): 472 s on 4 vCPUs (AMD EPYC).", "ωB97X-D3(BJ) single points of a neutral and its cation, with the neutral's Hartree–Fock orbitals and G0W0 levels, in PySCF (3 atoms): 19 s on 4 vCPUs (AMD EPYC)."]}